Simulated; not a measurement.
{"formula": "PrEuCuS3", "space_group": "Pnma", "property": "orbital make-up of the electronic states", "method": {"name": "r²SCAN, with Löwdin's projections of the states", "program": "our DFT code", "known_error": "In our tests on 61 crystals, our DFT code and VASP agreed within 0.05 eV on a centre and 1 point on a share nine times in ten, but another choice of orbitals often changes a share by 10 to 60% of itself, and typically moves a centre by 0.1 eV, or by 0.3 for an early metal's d and 0.7 for a metal's p."}, "notes": ["Our DFT code projects the states on free atoms' orbitals, made orthogonal by Löwdin's method, and our own script averages over energy, so counts and shares are approximate.", "A shell's centre is the mean energy of the middle 80% of its filled states, over all its element's atoms, and its marks are the means around their 10% and 90% points. Its count includes its share of the bonds, so a formally empty shell has one too.", "The shares of the highest filled and the lowest empty state are means over any states that are degenerate with them. Those within 0.3 eV can differ, since a flatter band nearby can outweigh that state.", "The rest of the states lies in shells that aren't named, such as most elements' outer s, or in no orbital, as between the atoms. Most metals' empty p shells aren't projected on, so their neighbours' counts and shares take in part of that weight.", "The d shells of Pr and Eu are wide enough to take in part of the neighbours' states, so their weight in the filled states can be too high.", "These states are calculated without spin–orbit coupling, which would split Eu 4f.", "The remaining notes are on the crystal's structure and ground state.", "Pr is calculated as trivalent, with its 4f electrons held in the core, so their moment and levels are left out. Its PAW file is pslibrary's, regenerated with an added f projector that was set by agreement with VASP.", "r²SCAN can make the volume of a compound of divalent Eu 5% too small.", "r²SCAN puts europium's filled 4f states too high, so the real gap may be much wider than r²SCAN's.", "r²SCAN can choose the wrong magnetic order, or give one to a crystal that really has none."], "caution": "The crystal's structure or ground state is in some doubt; see the notes after the results.", "values": {"filled_shells": {"Pr 5d": {"electrons_per_atom": 1.9, "centre_eV": null, "lower_mark_eV": null, "upper_mark_eV": -1.8}, "Eu 5d": {"electrons_per_atom": 1.5, "centre_eV": null, "lower_mark_eV": null, "upper_mark_eV": -1.9}, "Eu 4f": {"electrons_per_atom": 6.9, "centre_eV": -0.09, "lower_mark_eV": -0.2, "upper_mark_eV": 0.0}, "Cu 3d": {"electrons_per_atom": 9.7, "centre_eV": -3.08, "lower_mark_eV": -4.8, "upper_mark_eV": -1.8}, "S 3p": {"electrons_per_atom": 4.7, "centre_eV": -4.1, "lower_mark_eV": -5.7, "upper_mark_eV": -1.9}}, "shares_within_0.3_eV_of_the_valence_band_top_percent": {"Eu 4f": 96, "Pr 5d": 1, "S 3p": 1, "Eu 5d": 1}, "shares_within_0.3_eV_of_the_conduction_band_bottom_percent": {"Pr 5d": 37, "Eu 4f": 23, "Eu 5d": 20, "S 3p": 11, "Cu 3d": 5, "the rest": 5}, "shares_of_the_highest_filled_state_percent": {"Eu 4f": 93, "S 3p": 4, "Cu 3d": 2}, "shares_of_the_lowest_empty_state_percent": {"Eu 4f": 56, "Pr 5d": 14, "Eu 5d": 11, "S 3p": 10, "Cu 3d": 6, "the rest": 3}}, "structure": {"cell": {"a": 11.123, "b": 4.047, "c": 11.473}, "sites": [["Pr", "4c", 0.0136, 0.25, 0.1825], ["Eu", "4c", 0.1819, 0.25, 0.5066], ["Cu", "4c", 0.257, 0.25, 0.7848], ["S", "4c", 0.1191, 0.25, 0.9418], ["S", "4c", 0.2789, 0.25, 0.1929], ["S", "4c", 0.4487, 0.25, 0.8627]], "relaxed_in": "r²SCAN", "starting_structure": "a calculated one from the Materials Project"}, "ground_state": {"method": "r²SCAN", "program": "our DFT code", "energy_above_hull_meV_per_atom": 0, "magnetic_order_without_the_4f_moments_of_Pr": "antiferromagnetic", "kind_of_order_is_decided_in_this_method": false}, "notes_on_the_results": {"notes": ["Part of Pr 5d lies far down, among the s bands, which pull its lower mark down to −12.0 eV, and can pull its centre too, which comes out at −4.73 eV, so neither is given as a value.", "Part of Eu 5d lies far down, among the s bands, which pull its lower mark down to −13.7 eV, and can pull its centre too, which comes out at −5.54 eV, so neither is given as a value.", "Energies are from the valence-band top, and states are counted down to −12 eV, or −17 for Pr 5d, Eu 5d and S 3p. A shell may have gaps between its marks, so its centre is a mean and needn't be a level. Weight in a distant band can pull a mark far out, and the centre too.", "The remaining notes are on the crystal's structure and ground state.", "The magnetic order is undecided, since the lowest states are too close to rank with confidence."]}, "run_times": {"this_property": ["Our DFT code, r²SCAN single point with density of states (24 atoms, 63 k-points, 350-point k-mesh for the density of states, spin-polarised): 5.8 min on 16 vCPUs (AMD EPYC)."]}}